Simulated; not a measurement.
{"formula": "Y4N2Te2Se", "space_group": "C2/m", "property": "Seebeck coefficient against doping and temperature", "of": {"carriers": "holes"}, "method": {"name": "Boltzmann equation at a constant relaxation time, on r²SCAN's bands with spin–orbit coupling", "program": "Our DFT code and BoltzTraP2 26.3.1", "known_error": "In our tests on 18 doped crystals with gaps under 1 eV in r²SCAN, it missed 76 measured coefficients by 24 μV/K in the median, and nine in ten by under 100."}, "notes": ["BoltzTraP2 interpolated the bands from 372 k-points that symmetry leaves distinct, and misses further points near the edges by about 1 meV.", "Each mass is that of one parabolic band with as many holes and the same conductivity or Seebeck coefficient. Those are of the holes alone, and count the undoped crystal's own among them.", "The values without an axis are for grains of all orientations side by side. In so low a symmetry the axes are the conductivity's principal ones, which are found anew at each doping and temperature.", "While one sign of carrier conducts, the coefficient depends on how the relaxation time changes with energy, and not on its length. The second set of values has scattering in proportion to the density of states, which in doped crystals missed measurements by more, nearly always falling short, and sometimes had the wrong sign.", "The highest power factor is sought among the dopings of 10¹⁷ to 10²¹ per cm³ that give the coefficient the carriers' own sign, and leave the Fermi level within 0.5 eV of the gap.", "Doping only moves the Fermi level in the static crystal's bands, which is crude at 10²¹ per cm³. Phonon drag and polarons are left out, and whether the crystal can be so doped or so heated isn't calculated."], "caution": "Some of these results are doubtful; see the notes after them.", "structure": {"cell": {"a": 15.64, "b": 4.013, "c": 7.263, "beta": 106.5}, "sites": [["Y", "4i", 0.2104, 0, 0.1482], ["Y", "4i", 0.446, 0, 0.2262], ["N", "4i", 0.3233, 0, 0.0119], ["Te", "4i", 0.1344, 0, 0.5374], ["Se", "2a", 0, 0, 0]], "relaxed_in": "r²SCAN", "starting_structure": "a calculated one from the Alexandria database"}, "values": {"net_doping_per_cm3": [1e+18, 1e+19, 1e+20, 1e+21], "seebeck_coefficient_microvolt_per_K": {"300 K": [489, 295, 125, 25], "600 K": [572, 384, 196, 52], "900 K": [225, 407, 242, 81]}, "seebeck_coefficient_with_scattering_by_density_of_states_microvolt_per_K": {"300 K": [424, 232, 80, -1], "600 K": [514, 324, 141, 4], "900 K": [253, 354, 184, 20]}, "seebeck_coefficient_by_axis_microvolt_per_K": {"best conducting": {"300 K": [491, 297, 126, 20], "600 K": [571, 384, 194, 44], "900 K": [185, 399, 238, 71]}, "second": {"300 K": [483, 288, 120, 36], "600 K": [573, 382, 196, 73], "900 K": [395, 431, 254, 108]}, "third": {"300 K": [480, 286, 123, 49], "600 K": [583, 392, 207, 86], "900 K": [454, 446, 266, 118]}}, "conductivity_over_relaxation_time_1e18_per_ohm_m_s": {"300 K": [0.076, 0.75, 7.0, 43], "600 K": [0.067, 0.66, 6.2, 40], "900 K": [0.2, 0.59, 5.3, 36]}, "conductivity_over_relaxation_time_by_axis_1e18_per_ohm_m_s": {"best conducting": {"300 K": [0.18, 1.8, 17, 100], "600 K": [0.16, 1.6, 15, 92], "900 K": [0.49, 1.4, 13, 82]}, "second": {"300 K": [0.03, 0.3, 2.6, 17], "600 K": [0.025, 0.25, 2.3, 17], "900 K": [0.063, 0.22, 2.0, 16]}, "third": {"300 K": [0.017, 0.16, 1.4, 11], "600 K": [0.014, 0.14, 1.3, 11], "900 K": [0.036, 0.13, 1.2, 10]}}, "undoped_seebeck_coefficient_microvolt_per_K": {"600 K": 175, "900 K": 114}, "undoped_seebeck_coefficient_with_scattering_by_density_of_states_microvolt_per_K": {"600 K": 275, "900 K": 167}, "undoped_seebeck_coefficient_by_axis_microvolt_per_K": {"best conducting": {"600 K": 134, "900 K": 69}, "second": {"600 K": 342, "900 K": 329}, "third": {"600 K": 457, "900 K": 414}}, "undoped_conductivity_over_relaxation_time_1e18_per_ohm_m_s": {"600 K": 0.011, "900 K": 0.18}, "undoped_conductivity_over_relaxation_time_by_axis_1e18_per_ohm_m_s": {"best conducting": {"600 K": 0.026, "900 K": 0.45}, "second": {"600 K": 0.0034, "900 K": 0.054}, "third": {"600 K": 0.0018, "900 K": 0.03}}, "undoped_carriers_of_each_sign_per_cm3": {"600 K": 9.9e+16, "900 K": 2e+18}, "fermi_level_below_the_valence_band_top_eV": {"300 K": [-0.08, -0.02, 0.07, 0.29], "600 K": [-0.22, -0.1, 0.04, 0.28], "900 K": [-0.32, -0.21, -0.02, 0.26]}, "conductivity_mass_in_electron_masses": {"300 K": [0.37, 0.37, 0.4, 0.66], "600 K": [0.43, 0.43, 0.45, 0.71], "900 K": [0.5, 0.51, 0.53, 0.78]}, "seebeck_mass_in_electron_masses": {"300 K": [0.97, 0.98, 1.0, 0.83], "600 K": [0.99, 0.99, 1.0, 0.88], "900 K": [0.99, 0.99, 0.99, 0.94]}, "highest_power_factor_over_relaxation_time_1e10_W_per_m_K2_s": {"300 K": 11, "600 K": 25, "900 K": 36}, "doping_at_that_power_factor_per_cm3": {"300 K": 8e+19, "600 K": 2e+20, "900 K": 3e+20}, "seebeck_coefficient_at_that_power_factor_microvolt_per_K": {"300 K": 139, "600 K": 158, "900 K": 170}, "gap_of_these_bands_eV": 0.7}, "ground_state": {"method": "r²SCAN", "program": "our DFT code", "energy_above_hull_meV_per_atom": 48, "magnetic_order": "none"}, "repeats": [{"of": "Boltzmann transport at a constant relaxation time", "report": ["It rests on VASP's bands in r²SCAN, with spin–orbit coupling. Only the bands were repeated. Any amount by which they were moved apart is set by the first code's gaps, and is unchecked. The interpolation, the sums and what is assumed of the scattering are the same for both codes.", "The bands then have a gap of 0.70 eV.", "At the same dopings, the Seebeck coefficients in μV/K are 489, 294, 124 and 25 at 300 K; 572, 384, 195 and 52 at 600 K; 229, 407, 242 and 81 at 900 K.", "Undoped, the coefficient is 177 at 600 K; 116 at 900 K.", "The doped conductivities over the relaxation time, in 10¹⁸/(Ω m s), are 0.076, 0.76, 7.1 and 43 at 300 K; 0.067, 0.66, 6.3 and 40 at 600 K; 0.19, 0.59, 5.4 and 36 at 900 K."], "run_times": {"this_calculation": ["BoltzTraP2, band interpolation and Boltzmann transport (9 atoms, 5 bands, 372 irreducible k-points): 6 s on 4 vCPUs (AMD EPYC).", "BoltzTraP2, band interpolation and search for valleys (9 atoms, 5 bands, 372 irreducible k-points): 5 s on 4 vCPUs (AMD EPYC)."]}}], "notes_on_the_results": {"notes": ["The undoped crystal's own electrons and holes change the coefficient by 10 μV/K or more up to 10¹⁸ per cm³ at 600 K and up to 10¹⁹ at 900 K, and the second set's often at heavier doping and lower temperature too. Those values hang on the gap, and on giving electrons and holes the same relaxation time. r²SCAN usually makes a gap too narrow. HSE06 gives these bands a gap of 1.05 eV.", "The bands have a gap of 0.70 eV, against a gap of 0.73 eV without spin–orbit coupling.", "Within 0.3 eV of their top, the valence bands have maxima at a point near k = (0.5, 0, 0.37) (2 valleys) and at Γ (one valley, 0.10 eV lower). Here k is in the reciprocal axes of the conventional cell. Valleys with a barrier of under 15 meV between them count as one.", "The undoped values hang on the gap, and the coefficient above all on the assumption that electrons and holes have the same relaxation time. At 600 K they hold only for a perfect crystal, since a real one's defects can outnumber so few carriers. At 300 K the gap is too wide for the sums to give them.", "The remaining notes are on the crystal's structure and ground state.", "Without spin–orbit coupling, a narrow gap in r²SCAN of a compound of Sb, Te, Hg or Tl can be too wide as well as too narrow."]}, "run_times": {"this_property": ["Our DFT code, r²SCAN+SOC single point with band energies, 3 runs (9 atoms, 96 k-points): from 32 s (bands at 58 k-points) to 85 s (bands at 236 k-points) on 16 vCPUs (Intel Xeon), summing to 2.8 min.", "BoltzTraP2, band interpolation and Boltzmann transport (9 atoms, 5 bands, 372 irreducible k-points): 5 s on 4 vCPUs (AMD EPYC).", "BoltzTraP2, band interpolation and search for valleys (9 atoms, 5 bands, 372 irreducible k-points): 5 s on 4 vCPUs (AMD EPYC).", "Together these used 45 vCPU-minutes."]}}